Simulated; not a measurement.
{"subject": "Segregation of S in place of Al to the coincidence interface of NiAl(110) with O-terminated α-quartz SiO2(0001)", "series": ["Guests in place of Al at the coincidence interface of NiAl(110) with O-terminated α-quartz SiO2(0001), in which the guest changes", "S in place of Al at the interfaces of NiAl (CsCl type), in which the other material or the faces that meet changes"], "method": "Plane-wave PAW r²SCAN, at a cutoff of 540 eV, with no spin–orbit coupling, zero-point energy or entropy. The periodic cell has 320 sites and one guest for every 1.74 nm² of the interface, 8.6 Å from its images. Its size is fixed, and its second interface, whose atoms are held, is 12.1 Å away across the NiAl. The learned potential PET-MAD proposed forms at the interface from 118 starts. r²SCAN relaxed 6 of those forms, mostly the likeliest to be lowest. The perfect crystal, in a cell of 128 sites, was searched likewise. Throughout, the perfect crystal included, the guest replaces one Al atom. It may prefer another sort of site, which isn't compared here. A guest beside a vacancy wasn't tried, and a large one may lie lower there. Nor was it tried on the sites of the SiO2 or inside that, where it may lie lower. Relaxations ran to 0.015 eV/Å, looser than the program's default, on 2 k-points with a Gaussian smearing of 0.25 eV. Each energy is a single point on 14 k-points, at a smearing of 0.15 eV, with a search for lower electronic states, extrapolated to no smearing. In those the program solves a few k-points and interpolates to the rest, which isn't its default, and the search's trials take a coarser mesh. The other cells' meshes are about as dense. The other methods are such single points on r²SCAN's lowest structures, scaled to their own volume of NiAl: PBEsol (510 eV, lengths × 0.9993) and RPBE (510 eV, lengths × 1.0186). Neighbours are an element's atoms up to 1.25 times as far as its nearest. A segregation energy is a form's energy less that of the guest's lowest form in the perfect crystal, so a negative one means that the interface binds it. Whether the guest would dissolve or precipitate isn't tested.", "known_errors": "In our tests on 6 cases at interfaces, twice the area moved the lowest segregation energy by 0.04 eV on average (8% of the mean size, and at most 0.11 eV), and the change in the work of separation by 0.07 eV on average (8% of the mean size, and at most 0.18 eV). Harder searches on other potentials found a form over 0.05 eV lower, in the bulk or at the interface, in none of 20 random cases, and on the faces in 4 of 20. None of those tests had a compound wire or SiO2. ", "lab_check": "Too few measurements could be compared to pass or fail our segregation energies at interfaces. Against the only one, a loosely measured enthalpy at Al's interface with Al₂O₃, r²SCAN bound the guest too weakly, by 57% of the measured size.", "clean_interface": {"method": "r²SCAN", "surface_cells_of_wire_and_partner": [15, 8], "angle_between_their_shortest_lattice_vectors_deg": 30.0, "wire_strain_percent": 0, "partner_principal_strains_percent": [2.9, 0.8], "wire_thickness_A": 12.1, "partner_thickness_A": 10.9, "wire_atoms_in_a_full_layer": 30, "wire_atoms_added_at_the_interface": 4, "wires_outer_layers": [{"atoms": 5, "spacing_from_the_partners_first_layer_A": 0.46}, {"atoms": 29, "spacing_from_the_partners_first_layer_A": 2.39}], "pairs_across_the_interface": {"Al-O": {"shortest_A": 1.72, "within_2.24_A": {"pairs_per_nm2": 14.4, "mean_A": 1.88}}, "Al-Si": {"shortest_A": 2.82}, "Ni-O": {"shortest_A": 2.18, "within_2.28_A": {"pairs_per_nm2": 1.1, "mean_A": 2.21}}, "Ni-Si": {"shortest_A": 3.21}}, "work_of_separation_J_m2": 5.68, "parted_face": "The faces keep the interface's own arrangement or number of atoms, so they aren't both perfect.", "work_of_adhesion_against_a_perfect_face_J_m2": 5.0, "work_of_parting_one_layer_within_the_wire_J_m2": 3.37, "bonds_that_the_partners_bare_face_formed_A": {"O-O": [1.44, 1.61, 1.61, 1.61, 1.61, 1.62, 1.62]}, "partner": "Every layer of it has distorted, by 0.31 to 1.19 Å.", "found_by": "learned potentials' searches over translations and the number of the wire's formula units, with the lowest forms relaxed in r²SCAN. The orientation and termination were chosen, and the interface was kept sharp.", "antisites": "The clean interface already has Ni on sites of the crystal's Al (1.3 to 1.6 Å from the plane). Sites here are named by their atoms in the clean cell. So a guest or vacancy in such an atom's place is really on the other sublattice, and its binding includes that antisite's removal, while the other element in its place restores the crystal's order."}, "doubts": ["Some of these results are doubtful; see the notes after them."], "in_the_perfect_crystal": [{"form": "in place of Al", "r²SCAN": {"site_without_the_guest": {"neighbours": "8 Ni at a mean 2.48 Å and 6 Al at a mean 2.86 Å", "Voronoi_volume_A3": 11.7}, "guest_to_neighbours_A": {"Ni": [2.27, 2.28, 2.42, 2.43, 2.44, 2.46, 2.71, 2.74], "Al": [2.77, 2.78, 2.91, 2.94, 3.06, 3.07]}, "guest_Voronoi_volume_A3": 11.6, "largest_move_of_the_host_A": 0.08, "guest_Bader_charge_e": -0.79}}], "at_the_interface": [{"form": "in place of Al, 1.8 Å from the plane", "such_places_per_nm2": 0.57, "note": "The guest has moved to a site of the host's other element, or that element has taken its own, so this is more than one defect.", "r²SCAN": {"site_without_the_guest": {"neighbours": "8 Ni at a mean 2.49 Å and 5 Al at a mean 2.94 Å", "Voronoi_volume_A3": 13.0}, "guest_off_that_site_A": 1.92, "guest_to_neighbours_A": {"Ni": [2.05, 2.11, 2.29], "Al": [2.41, 2.76]}, "guest_Voronoi_volume_A3": 15.4, "largest_move_of_the_host_A": 2.26, "guest_Bader_charge_e": -0.98, "segregation_energy_eV": -2.81}}, {"form": "in place of Al, 0.8 Å from the plane", "such_places_per_nm2": 0.57, "r²SCAN": {"site_without_the_guest": {"neighbours": "1 O at a mean 1.97 Å and 5 Ni at a mean 2.50 Å", "Voronoi_volume_A3": 15.0}, "guest_off_that_site_A": 1.03, "guest_to_neighbours_A": {"Ni": [2.14, 2.25, 2.44], "Al": [2.26]}, "guest_Voronoi_volume_A3": 17.6, "largest_move_of_the_host_A": 0.59, "guest_Bader_charge_e": -1.01, "segregation_energy_eV": -2.74}}, {"form": "in place of Al, 0.7 Å from the plane", "such_places_per_nm2": 0.57, "r²SCAN": {"site_without_the_guest": {"neighbours": "1 O at a mean 1.92 Å and 6 Ni at a mean 2.51 Å", "Voronoi_volume_A3": 13.6}, "guest_off_that_site_A": 1.18, "guest_to_neighbours_A": {"Ni": [2.16, 2.21, 2.49], "Al": [2.2], "O": [2.95, 3.08, 3.41, 3.44, 3.45, 3.53]}, "guest_Voronoi_volume_A3": 16.6, "largest_move_of_the_host_A": 0.46, "guest_Bader_charge_e": -1.07, "segregation_energy_eV": -2.5}}, {"form": "in place of Al, 0.4 Å from the plane (the roomiest site)", "such_places_per_nm2": 0.57, "r²SCAN": {"site_without_the_guest": {"neighbours": "7 Ni at a mean 2.51 Å, 4 Al at a mean 2.99 Å and 2 O at a mean 3.17 Å", "Voronoi_volume_A3": 15.5}, "guest_off_that_site_A": 1.46, "guest_to_neighbours_A": {"Ni": [2.12, 2.13, 2.24], "Al": [2.56], "O": [2.82, 3.18, 3.29, 3.47]}, "guest_Voronoi_volume_A3": 17.5, "largest_move_of_the_host_A": 0.43, "guest_Bader_charge_e": -0.74, "segregation_energy_eV": -2.46}}, {"form": "in place of Al, 1.4 Å from the plane", "such_places_per_nm2": 0.57, "r²SCAN": {"site_without_the_guest": {"neighbours": "6 Ni at a mean 2.43 Å, 6 Al at a mean 2.97 Å and 5 O at a mean 3.57 Å", "Voronoi_volume_A3": 14.0}, "guest_to_neighbours_A": {"Ni": [2.24, 2.26, 2.38, 2.4, 2.44, 2.48], "Al": [2.74, 2.88, 2.89, 2.94, 3.22], "O": [3.05, 3.1, 3.45]}, "guest_Voronoi_volume_A3": 13.3, "largest_move_of_the_host_A": 0.28, "guest_Bader_charge_e": -0.87, "segregation_energy_eV": -2.27}}, {"form": "in place of Al, 1.6 Å from the plane", "such_places_per_nm2": 0.57, "r²SCAN": {"site_without_the_guest": {"neighbours": "2 O at a mean 1.96 Å and 5 Ni at a mean 2.61 Å", "Voronoi_volume_A3": 12.9}, "guest_off_that_site_A": 0.63, "guest_to_neighbours_A": {"Ni": [2.23, 2.23, 2.28, 2.37, 2.52], "Al": [2.71, 2.84, 2.88, 3.0], "O": [2.81, 2.86]}, "guest_Voronoi_volume_A3": 14.4, "largest_move_of_the_host_A": 0.62, "guest_Bader_charge_e": -0.76, "segregation_energy_eV": -2.21}}], "lowest_form": {"segregation_energy_eV": {"r²SCAN": -2.74, "PBEsol": -2.07, "RPBE": -2.41}, "agreement": "The methods agree on the sign. In r²SCAN, PBEsol and RPBE the interface binds the guest. They span 0.67 eV, or 24% of the largest."}, "cohesion": {"method": "The cell is parted between its two materials by 13 Å of vacuum, with a dipole correction, and relaxed. The change in the work of separation is the guest's energy on the faces less that in its lowest form at the interface (Rice and Wang's measure), so a positive one strengthens it and a negative one embrittles it. This is ideal brittle parting, with no plasticity, and it matters only as far as the guest gathers there. r²SCAN relaxed 5 of the potential's forms on the faces. The two materials stay joined at the cell's second interface.", "lab_check": "This sort missed its lab check, of the sign of a guest's effect on adhesion. With the guest in the lowest form that counted on either face, r²SCAN (in some cases r²SCAN+rVV10) had the right sign in 12 of 13 cases where it lowers a measured adhesion, and in 6 of 11 where it raises one (3 of 11 before we found values on oxides' faces unsound, and stopped counting them). With the guest kept on the wire's face those were 9 of 13 and 9 of 11. Most of the measurements are loose, and a bare face can be far more reactive than a real one.", "doubts": ["The bare oxygen-rich face is far more reactive than a real one, and the lowest way of pairing its oxygens wasn't searched for.", "Some of these results are doubtful; see the notes after them."], "with_the_guest_on_the_face_of_the_wire": {"form": "0.4 Å beneath the outermost plane of the face of NiAl, though open to the vacuum, with one Al site left empty 3.1 Å away", "r²SCAN": {"site_without_the_guest": {"neighbours": "2 Ni at a mean 2.41 Å and 3 Al at a mean 2.79 Å"}, "guest_off_that_site_A": 3.15, "guest_to_neighbours_A": {"Ni": [2.15, 2.18], "Al": [2.32]}, "largest_move_of_the_host_A": 0.18, "guest_Bader_charge_e": -0.96, "change_in_work_function_eV": -0.03, "segregation_energy_eV": -5.02}, "change_in_work_of_separation_eV_per_guest": {"r²SCAN": -2.28, "PBEsol": -2.38, "RPBE": -2.11}, "at_this_coverage": {"r²SCAN": {"J_m2": -0.21, "percent_of_the_clean_work": -3.7}}, "agreement": "The methods agree on the sign. In r²SCAN, PBEsol and RPBE it lowers the work of this parting, which may not be the easiest. They span 0.27 eV, or 11% of the largest."}, "with_the_guest_on_the_face_of_the_other_material": "No value is given. That parting may be the easier one.", "notes_on_the_results": {"doubts": ["In r²SCAN, PBEsol and RPBE, on the faces, the cell without the guest is magnetic, and the guest can change its moments.", "The clean NiAl parts more easily within itself, so this isn't where the joint would break, and its own atoms may also gain by staying on the other face.", "So its faces are metastable, and the value of a guest that disturbs them is unsure by up to about 1.0 eV."]}}, "structure": {"about": "The lowest form at the interface, relaxed in r²SCAN, in Å, from the guest outwards. The interface is normal to z.", "cell": [[8.591, 0.0, 0.0], [0.0, 20.248, 0.0], [-0.206, -1.118, 22.998]], "atoms": "S 0.00 0.00 0.00; Ni -0.54 -1.92 -0.76; Ni -0.45 2.11 -0.64; Al -2.20 0.27 -0.44; Ni -0.42 0.16 -2.40; Ni 2.31 -1.88 -0.70; O 2.75 0.95 1.19; O 0.98 2.95 0.88; O 0.74 1.19 2.97; Si 1.78 1.98 1.95; Al 0.91 -1.87 -2.61; O -3.25 -0.38 0.92; Ni 2.34 0.19 -2.53; Al 0.90 2.21 -2.60; O -1.83 0.40 3.00; Al 3.64 0.21 -0.10; O -1.79 -2.17 2.34; Si -2.68 -0.85 2.42; Al -2.07 -1.83 -2.52; Al -1.94 2.18 -2.55; O 0.49 -3.58 1.51; Si -0.50 0.66 3.90; Al 0.83 -3.93 -0.35; Al -1.34 -3.57 1.46; Ni -3.57 -1.93 -0.63; Ni -3.46 2.31 -0.81; Ni -3.57 0.24 -2.39; Al 1.03 4.24 -0.36; Ni -2.02 -3.90 -0.69; O 2.16 -2.24 3.19; O -2.11 3.80 1.31; Al 0.88 0.18 -4.52; Ni -0.54 -3.83 -2.60; Al -2.03 4.29 -0.40; O -0.26 -0.75 4.72; Ni -0.52 4.15 -2.40; Si 1.54 -3.68 2.77; Al 3.70 -1.84 -2.56; Al -2.01 0.19 -4.46; Ni -0.60 -1.83 -4.52; O 2.75 2.95 2.87; Al 3.63 2.32 -2.53; Ni -0.57 2.19 -4.61; Ni 2.28 -3.90 -2.59; O -4.00 -1.15 3.29; Al 3.72 -3.88 -0.52; O -0.81 1.78 5.04; Ni 2.34 -1.87 -4.57; Ni 2.17 4.27 -2.71; Ni 2.30 2.22 -4.62; Si 3.43 -1.86 4.13; Ni -3.50 -3.85 -2.59; Ni 3.76 4.34 -0.91; Al 3.73 0.21 -4.51; O 0.68 -4.28 4.01; O 2.69 -4.70 2.42; Si -2.69 4.67 2.51; Ni -0.60 -5.90 -0.70; O -1.65 -4.94 2.94; Ni -3.46 -1.83 -4.55; Ni -3.30 4.23 -2.71; Al 0.88 -3.87 -4.59; O 2.98 -0.79 5.24; Ni -3.43 2.21 -4.56; Si -0.76 -1.85 5.81; O -3.33 3.71 3.65; O -1.37 -3.21 5.10; Al -2.03 -3.85 -4.57; Ni -0.63 6.28 -0.78; Ni 2.36 -5.86 -0.78; Al 0.82 4.23 -4.71; Si 3.79 3.12 4.09; Si -0.84 -4.57 4.41; O 2.30 5.68 1.92; O 3.96 1.68 4.80; Al 0.82 -5.90 -2.58; Ni -0.55 0.19 -6.50; O -1.31 5.73 2.94; Al -1.95 4.22 -4.69; O -0.56 4.39 4.94; Ni 2.20 6.22 -0.98; Al -2.05 -5.84 -2.52; Si -0.75 3.12 5.92; Si 3.43 0.62 5.90; Al 0.88 -1.83 -6.54; Al 0.75 6.26 -2.79; Ni -3.51 -5.94 -0.59; Ni 2.34 0.18 -6.52; Al 2.96 -6.15 1.54; O 3.96 -3.21 4.86; Al -0.95 6.84 1.44; O 2.10 1.14 6.64; Al -2.04 -1.83 -6.52; Al 3.71 -3.89 -4.61; Al 0.90 2.22 -6.66; O 0.52 -2.26 6.70; Al -1.94 6.23 -2.79; Al 3.71 6.01 0.91; O -1.94 -1.26 6.75; Ni -3.38 6.28 -0.94; O -3.66 5.86 2.14; O -3.82 -5.95 1.56; Si -2.54 -6.36 2.44; Al -2.02 2.23 -6.63; Al 3.72 4.23 -4.69; Si -0.48 5.87 4.39; O 3.19 4.17 5.17; Ni -3.47 0.22 -6.51; Ni -0.61 -5.85 -4.55; Al 3.77 -5.92 -2.63; O 0.54 3.19 6.89; Si 1.72 6.92 2.69; Ni -0.53 -3.84 -6.56; O 1.32 -7.39 1.52; O 0.99 6.43 4.05; O -1.67 -7.37 1.58; Al 3.72 6.24 -2.75; Al 3.76 -1.84 -6.59; O -2.13 3.29 6.75; Ni 2.29 -5.93 -4.58; O 0.60 7.70 1.79; Al 0.92 -7.87 -0.24; Ni -0.59 6.28 -4.88; Al 3.72 2.22 -6.70; O -0.87 -5.86 5.36; O -3.97 0.40 6.95; Ni -0.57 4.23 -6.79; Ni 2.29 -3.87 -6.66; Si 1.53 2.21 7.70; Ni 2.26 6.27 -4.73; Al -1.93 -7.97 -0.12; Ni -3.43 -5.89 -4.60; Al 0.98 8.21 -0.28; Si 3.74 -4.35 5.97; Si -2.85 -0.39 7.77; Ni -0.61 -7.91 -2.43; Ni 2.31 4.24 -6.76; O 2.44 -4.03 6.87; Si 1.55 -2.97 7.71; Ni -3.47 -3.88 -6.63; O -3.10 -6.92 3.87; Al 0.95 0.16 -8.49; Ni -3.42 6.23 -4.75; O 2.99 -7.35 3.20; O 3.53 -5.82 5.29; Al -2.18 8.33 -0.39; Ni 2.22 -7.93 -2.59; Ni -0.63 -1.80 -8.43; Al -2.03 0.20 -8.42; Ni -3.45 4.23 -6.74; O -1.99 8.30 1.58; Ni -0.59 8.31 -2.52; O -1.94 0.76 8.49; Al 3.65 -7.94 -0.66; O -1.15 6.96 5.36; Al 0.84 -5.88 -6.57; Si 3.46 5.48 6.06; O -3.52 -4.45 6.89; Ni -0.56 2.18 -8.64; Ni 2.22 8.25 -2.68; Ni -3.36 -7.93 -2.47; Ni 3.61 8.18 -0.57; Si 1.71 -8.35 2.78; O 0.63 1.57 8.85; O 2.51 -1.92 8.46; O 2.94 8.00 2.99; Al -2.00 -5.89 -6.59; Ni 2.41 -1.81 -8.55; Al 0.80 -7.92 -4.57; O 2.09 5.72 6.89; Al 0.88 6.25 -6.80; O 3.82 6.75 5.13; Ni -3.43 8.26 -2.60; Si 4.01 -7.12 4.49; Al -2.02 -7.90 -4.53; O 2.79 2.90 8.42; O 0.63 -8.44 3.97; Si -2.75 4.38 7.78; Si -0.59 0.68 9.37; O -0.11 -0.84 9.39; Al 3.73 0.19 -8.67; Al -2.05 6.25 -6.83; Ni 2.38 2.21 -8.92; Al -1.95 -3.83 -8.47; Al 0.88 -3.79 -8.68; Ni -3.42 -1.86 -8.68; Al 0.82 8.30 -4.66; O -3.83 5.29 7.01; Si -1.06 -7.14 6.35; Al 3.71 -5.89 -6.63; O 0.74 -3.83 8.82; O -3.57 -1.31 8.89; Al -2.02 8.28 -4.63; Ni -3.48 2.22 -8.83; Al 0.86 4.22 -8.80; Al 3.75 -7.93 -4.56; Al -1.99 4.21 -8.77; Al 3.72 6.26 -6.77; O -1.48 5.21 8.35; O -3.24 8.56 3.92; Ni -0.48 -9.95 -0.68; Si 3.85 8.15 4.36; Si -2.62 9.38 2.65; Si -2.95 -5.53 7.94; O -1.66 -4.95 8.69; Al 3.69 -3.87 -8.66; Al 3.72 8.28 -4.65; Al 3.23 9.59 1.36; Ni -0.56 0.10 -10.21; O -2.42 -6.87 7.19; Ni 2.25 -9.96 -0.74; O -1.33 -8.53 5.57; Ni -0.63 -7.92 -6.56; O 0.27 -7.29 7.29; Al 0.83 -9.95 -2.63; O 2.14 -9.81 2.41; Si -0.61 8.30 6.12; Ni -0.55 -5.82 -8.55; Al 3.74 4.24 -8.76; Si 3.61 -1.67 9.64; Si -0.58 -9.42 4.44; O -3.48 3.77 9.08; O -1.51 -9.83 3.20; Al -2.03 -9.95 -2.50; Ni 0.85 -1.97 -10.30; Ni -3.54 -9.90 -0.60; Ni 2.27 -7.92 -6.57; Si 1.55 6.89 7.88; O 0.65 7.94 7.04; Si -0.51 -4.42 9.66; Ni -0.63 8.29 -6.67; Ni 2.18 -5.85 -8.67; O -0.09 9.43 5.08; O 3.92 -8.43 5.39; Ni 2.06 0.08 -10.59; Ni -0.58 6.25 -8.84; Ni -3.41 -7.91 -6.63; Ni 2.29 8.28 -6.67; Si 3.74 3.19 9.70; Ni -3.18 0.08 -10.41; O -3.79 -10.08 1.91; Al 0.05 -1.79 10.80; O -1.15 -3.14 10.46; Al 0.78 2.16 -10.75; Ni -3.35 -5.87 -8.67; O -0.85 1.30 10.90; O 3.11 -0.46 10.61; Al -1.92 2.08 -10.74; Al -1.77 -1.94 -10.80; O 3.16 9.30 5.24; Ni 2.35 6.27 -8.90; O 0.65 6.41 9.12; Si -0.62 5.57 9.67; Ni -3.45 8.28 -6.67; Al 3.72 10.24 -2.59; Ni -0.74 -4.12 -10.44; Ni -0.64 10.31 -4.56; O -1.87 8.86 6.94; O 0.03 4.40 10.61; O -4.16 -5.88 8.95; Al 3.67 -1.97 -10.71; Ni -3.53 6.29 -8.97; Ni -3.23 -3.88 -10.35; Ni 2.29 10.33 -4.60; O 3.77 -2.99 10.55; Ni -0.62 4.35 -10.76; Si 1.29 -8.34 8.01; Al 0.80 -7.93 -8.49; Ni 2.31 4.11 -10.66; O -4.35 1.97 10.64; O 2.89 7.57 8.42; O 1.94 -9.31 6.89; Ni -3.43 10.30 -4.56; O 2.92 4.17 10.71; Al -1.95 -7.87 -8.70; O 2.54 -7.64 8.77; Ni -3.33 4.25 -10.66; Al 3.77 1.92 -11.17; Al 0.81 8.29 -8.62; Si 3.36 -9.70 6.23; O 0.01 -5.52 10.71; Al 3.68 -7.86 -8.54; Al -2.05 8.30 -8.69; Al 0.83 10.30 -6.60; Al 1.18 -5.40 -11.14; Al -2.04 10.31 -6.65; Si 3.52 -6.89 9.79; Al 0.90 6.28 -10.84; O -1.58 6.31 10.76; Al 3.69 8.34 -8.68; Al 3.76 -5.79 -10.56; O -3.31 8.33 9.05; Ni -0.18 -7.25 -10.48; Si -2.87 9.49 8.02; Al -2.04 6.38 -10.86; Al 3.72 10.32 -6.63; Al -2.21 -5.96 -11.19; O 2.58 -6.22 10.98; O 0.46 -9.20 9.09; Si 3.84 7.91 9.68; Ni 2.19 -7.74 -10.36; O -4.16 -10.08 7.35; O -2.13 -9.56 8.80; O 4.10 6.66 10.69; O -1.30 -7.94 10.68; Al 3.70 6.51 -11.12; Ni -0.59 10.28 -8.67; Ni -0.55 8.36 -10.54; Si -0.96 -9.29 9.87; Ni -3.60 -7.92 -10.45; Ni 2.10 8.40 -10.50; Ni 2.25 10.33 -8.66; O -4.03 -7.67 10.83; Ni -3.48 10.38 -8.73; Ni -3.50 8.55 -10.55; O 3.16 9.14 10.45; Al 0.73 10.52 -10.77; Al -1.99 10.46 -10.73; O -0.90 -10.55 10.93; Al 3.54 10.51 -10.82"}, "notes_on_the_results": {"doubts": ["A form at the interface that relaxed about 0.1 eV lower isn't counted, since in it the guest or a host's atom moved to the other element's site."]}, "run_times": ["relaxations with the learned potential PET-MAD, which propose the guest's sites, 3 runs (128 to 320 atoms): 101 to 2,662 s each on 16 vCPUs (AMD EPYC, Intel Xeon).", "r²SCAN relaxation, 2 runs (128 atoms): 140 to 407 s each on 8 vCPUs (AMD EPYC, Intel Xeon).", "r²SCAN single point, with a search for lower electronic states, in the DFT code (128 atoms): 41 s on one H100.", "r²SCAN single point, with a search for lower electronic states, in the DFT code (128 atoms): 328 s on 16 vCPUs (Intel Xeon).", "PBEsol stresses of the perfect crystal, for its lattice, in the DFT code (2 atoms): 5 s on 16 vCPUs (AMD EPYC).", "PBEsol single point, with a search for lower electronic states, in the DFT code, 7 runs (128 to 320 atoms): 19 to 126 s each on one H200.", "RPBE stresses of the perfect crystal, for its lattice, in the DFT code (2 atoms): 7 s on 16 vCPUs (AMD EPYC).", "RPBE single point, with a search for lower electronic states, in the DFT code, 6 runs (128 to 320 atoms): 21 to 150 s each on one H200.", "RPBE single point, with a search for lower electronic states, in the DFT code (128 atoms): 23 s on one H100.", "r²SCAN relaxation, 10 runs (320 atoms): 17 to 92 s each on one H200.", "r²SCAN relaxation, 8 runs (320 atoms): 306 to 713 s each on 16 vCPUs (AMD EPYC, Intel Xeon).", "r²SCAN single point, with a search for lower electronic states, in the DFT code, 11 runs (320 atoms): 90 to 514 s each on one H200."]}